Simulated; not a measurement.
{"formula": "Mn4NiIrAl2", "space_group": "P-4m2", "property": "magnetic ground state among collinear orders", "method": {"name": "r²SCAN", "program": "dft", "known_error": "On metals of V to Ni other than oxides and halides in our tests, it told rightly whether a magnet has a net moment or is an antiferromagnet in 82 of 96, made strong magnets' net moments 14% too large on average, and gave moments to 13 of 22 that have no magnetic order. Its competing phases and elements may have used any of our builds. Put on one zero, their energies agreed within 0.13 meV per atom in nine of ten, but about one magnetic run in fifty ended in another state."}, "notes": ["The moments are spins alone, and a site's is that within a sphere whose radius is about 0.4 of its atom's shortest bond.", "A label such as Mn1 counts that element's sites, in the structure's order.", "The values with spin–orbit coupling rest on a further run, with no atom moved and the spins started along c. All the others leave it out.", "Moments that are too large can reverse the polarisation's sign, as they do in iron.", "In our tests r²SCAN made most magnetic metals' net moments too large, a few by over half. A weak moment can be several times too large, and even a large one may not be real.", "r²SCAN's large moments on Mn made several metals' volumes over 5% too large in our tests."], "caution": "Some of these results are doubtful; see the notes after them.", "structure": {"cell": {"a": 4.303, "c": 5.764}, "sites": [["Mn", "1a", 0, 0, 0], ["Mn", "1c", 0.5, 0.5, 0.5], ["Mn", "2g", 0, 0.5, 0.2352], ["Ni", "1b", 0.5, 0.5, 0], ["Ir", "1d", 0, 0, 0.5], ["Al", "2g", 0, 0.5, 0.7555]], "relaxed_in": "r²SCAN", "starting_structure": "a calculated one from the Open Quantum Materials Database"}, "values": {"magnetic_order": "ferrimagnetic", "kind_of_order_is_decided_in_this_method": true, "net_moment_μB_per_formula_unit": 1.4, "magnetisation_T": 0.15, "site_moments_μB": {"Mn1": -3.11, "Mn2": -3.55, "Mn3": 3.66, "Ni": 0.36, "Ir": 0.12}, "spin_polarisation_at_fermi_level_percent": -9, "with_spin_orbit": {"sizes_of_spin_moments_μB": {"Mn": {"from": 3.1, "to": 3.66}, "Ni": 0.39}, "net_spin_moment_μB_per_formula_unit": 1.45}, "without_it_on_the_same_k_points": {"sizes_of_spin_moments_μB": {"Mn": {"from": 3.1, "to": 3.66}, "Ni": 0.39}, "net_spin_moment_μB_per_formula_unit": 1.48}, "list_of_orders": [{"order": "the ground state's order (spins opposed in all of the Mn1–Mn3 pairs at 2.55 Å and all of the Mn2–Mn3 pairs at 2.66 Å)", "energy_meV_per_magnetic_atom": -98}, {"order": "spins opposed in all of the Mn1–Mn3 pairs at 2.55 Å and half of the Mn2–Mn3 pairs at 2.66 Å", "energy_meV_per_magnetic_atom": -88}, {"order": "spins opposed in all of the Mn1–Mn3 pairs at 2.55 Å and none of the Mn2–Mn3 pairs at 2.66 Å", "energy_meV_per_magnetic_atom": -45}, {"order": "parallel spins", "energy_meV_per_magnetic_atom": 0}]}, "ground_state": {"method": "r²SCAN", "program": "dft", "energy_above_hull_meV_per_atom": 18}, "notes_on_the_results": {"notes": ["By their coarse meshes of k-points, the list's energies can be several meV off.", "The polarisation is averaged over about 0.1 eV, and is negative since it favours the minority spin.", "Spins are opposed in all of the Mn1–Mn3 pairs at 2.54 Å and in all of the Mn2–Mn3 pairs at 2.64 Å.", "This is the lowest state found from 13 collinear starts. The list's distances and energies, per Mn, are from rougher runs with fewer k-points, on the structure relaxed from parallel spins. With the two compared states relaxed and with the full k-points, this state lies 110 meV per Mn below parallel spins. The list leaves out further states, from −44 up.", "By our own fit to the orders' energies, the couplings compete. So a non-collinear order, which this search leaves out, may be lower."]}}